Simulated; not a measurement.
{"material": "amorphous SiO₂/largely crystalline HfO₂ with an oxide layer of 50% Bi and 50% La", "family": "dipole layers between amorphous silica and largely crystalline hafnia", "design": {"dopant": "La", "codopant": "Bi", "share": 50}, "added_cations_1e14_per_cm2": {"Bi": 3.63, "La": 3.63}, "method": "Learned potentials made this structure. NEP89 quenched the two films, and PET-MAD relaxed them, and then, with every mass set to 25 u, melted the middle of the stack at 5000 K, held it at 3200 K for 4.5 ps, cooled it to 1400 K in 9 ps and then to 100 K, and relaxed it. r²SCAN at 500 eV (PAW, Γ point, dipole correction) then relaxed it for up to 12 steps, towards 0.12 eV/Å. Atoms tagged 0 stayed where the potentials put them, and those tagged 2 moved as one body. The undoped stacks' and crystalline oxides' values were calculated beforehand in the DFT code, with the same PAW files. A threshold shift is the vacuum step of a blank, which is the same stack with a layer of HfO₂, less this stack's.", "check_against_measurements": "This method missed its check: for six elements, differences between mean shifts were 0.32 V off, where 0.25 was allowed and predicting no change gives 0.44. That supports a large change's direction, and not its size. The other quantities are unchecked. No measured shift was compared for Bi.", "limits": "There is no silicon channel, gate metal or fixed charge, and the layer was put at the interface by hand. The potentials have no explicit long-range electrostatics. PET-MAD's energies favour large dipoles more than r²SCAN's do, so it probably exaggerates differences between layers. The slab's free faces can set its gap. The melt's height is fixed by an assumed volume for each oxide, which the added thickness mostly repeats.", "note": "This is one small glass. Its step scatters from glass to glass by 0.6 to 1.2 V, depending on the layer, so only the mean of many is a prediction. A state's shares are as the DFT code divides it among the atoms, and another division would give other shares.", "zero_of_the_shifts": "The blank only adds HfO₂ to HfO₂, which should shift nothing, yet its vacuum step lies 0.26 ± 0.05 V from that of the stack with no layer, for an unknown cause. So the zero of these shifts is unsure by about that much, and those from the blank were mostly more negative than the measured ones.", "threshold_shift_of_all_cells_V": {"mean": -0.727, "standard_error": 0.077, "cells": 128, "mean_from_the_stack_with_no_layer": -0.463}, "r2SCAN": {"vacuum_step_hafnia_less_silica_eV": -0.763, "slab_gap_eV": 3.731, "highest_filled_state_shares": {"O": 0.95, "Si": 0.0, "Hf": 0.05, "Bi": 0.0, "La": 0.0}, "lowest_empty_state_shares": {"O": 0.4, "Si": 0.01, "Hf": 0.11, "Bi": 0.47, "La": 0.01}, "threshold_shift_V": -0.533, "largest_force_left_eV_per_angstrom": 0.081, "dopants": {"Bi": {"effective_coordination_number": 3.93, "oxygen_bond_angstrom": 2.197, "share_of_its_oxygens_on_Si": 0.33, "share_of_its_oxygens_on_Hf": 0.73}, "La": {"effective_coordination_number": 4.63, "oxygen_bond_angstrom": 2.382, "share_of_its_oxygens_on_Si": 0.5, "share_of_its_oxygens_on_Hf": 0.6}}, "Si_O_Si_bridges": 41, "oxygens_on_one_Si": 14, "O_O_bonds": 0}, "structure_from_the_learned_potentials": {"cell_angstrom": [10.5, 10.5, 30.0], "elements": "O O Si O O O O Si O O O Si O O O Si O Si Si O O O O O O O Si O Si Si O O O Si O O Si O Si O Si O O O O Si O O Si O Si O O O O Si O O Si O O Si Si O O Si Si O Si Si O O O O Hf O O O O O O O O O Hf Hf O Hf Hf O O Hf O Hf O O O Hf O Hf Hf O O O O O O Hf Hf O O O Hf Hf O O Hf O Hf O O Hf O O O Hf O O O O Hf Hf O Hf O O O Hf O O O O Hf Hf O Bi O O Bi O O La La Bi O O O Bi O O La La O O", "tags": "10001001100001100100101100100110101011111001100111110011100001001111001122121112221222121112211211212121222122111212121122221221111222112111212111111111111111111111", "positions_angstrom": [[6.221, 8.454, 10.126], [10.329, 9.98, 5.668], [3.38, 1.358, 6.371], [6.757, 5.049, 8.565], [0.537, 9.456, 10.308], [6.169, 8.656, 5.868], [4.841, 9.188, 8.05], [2.778, 9.162, 13.313], [5.888, 5.339, 11.017], [3.032, 5.545, 5.443], [8.821, 7.913, 5.744], [7.364, 7.682, 6.411], [7.902, 3.769, 6.596], [8.454, 7.293, 10.51], [2.771, 2.617, 10.455], [0.332, 0.782, 6.486], [10.494, 8.426, 7.776], [3.961, 2.187, 9.423], [10.331, 9.633, 8.865], [9.469, 2.91, 8.592], [8.894, 4.74, 10.564], [4.723, 3.605, 9.192], [4.668, 6.468, 8.959], [4.745, 0.999, 10.254], [10.488, 4.592, 6.888], [1.016, 7.548, 5.477], [9.985, 3.782, 9.883], [3.54, 8.05, 6.105], [9.413, 3.357, 7.031], [5.624, 5.191, 15.993], [7.664, 8.625, 16.497], [0.295, 0.471, 8.09], [0.018, 2.78, 10.989], [10.304, 8.426, 6.146], [1.311, 8.884, 12.583], [1.853, 0.997, 6.051], [0.164, 9.838, 11.875], [7.119, 8.485, 13.397], [3.197, 3.256, 11.922], [6.377, 0.255, 12.158], [0.481, 2.356, 12.477], [9.912, 2.078, 6.164], [6.963, 6.157, 6.108], [8.094, 5.968, 12.868], [0.782, 4.747, 9.379], [3.625, 4.202, 6.209], [1.872, 6.428, 7.608], [3.789, 10.221, 12.578], [7.742, 8.329, 9.51], [3.598, 8.279, 10.387], [5.45, 5.077, 9.512], [0.686, 0.768, 12.345], [3.558, 1.579, 7.978], [3.666, 2.724, 5.519], [4.46, 2.298, 12.457], [4.788, 8.12, 9.337], [6.065, 3.67, 16.227], [4.324, 0.111, 5.904], [2.386, 6.914, 6.125], [5.187, 4.408, 6.576], [7.48, 7.823, 8.011], [7.59, 9.988, 12.998], [4.714, 9.126, 6.449], [2.556, 3.998, 7.432], [9.072, 9.731, 12.206], [8.984, 6.097, 11.488], [4.858, 0.788, 11.88], [1.926, 2.96, 12.904], [6.7, 4.818, 6.954], [1.29, 4.928, 7.844], [0.012, 6.391, 11.87], [8.722, 9.624, 9.286], [6.39, 5.83, 24.493], [1.14, 8.584, 22.732], [4.267, 2.281, 20.779], [1.132, 5.856, 22.541], [2.722, 8.093, 17.166], [4.969, 5.808, 17.394], [9.717, 4.545, 18.423], [4.644, 8.586, 22.72], [4.642, 0.61, 22.536], [6.39, 0.58, 24.488], [6.288, 0.777, 16.928], [2.888, 5.831, 24.487], [9.893, 9.704, 23.03], [8.138, 1.866, 24.125], [2.988, 4.2, 20.908], [8.139, 7.115, 24.122], [1.141, 0.208, 20.177], [8.739, 2.194, 16.126], [6.343, 9.434, 20.951], [4.64, 1.868, 24.119], [4.639, 3.334, 22.73], [4.605, 8.692, 20.32], [5.268, 3.781, 19.834], [9.89, 8.268, 24.557], [6.932, 6.182, 15.796], [5.879, 2.422, 17.959], [6.388, 8.271, 24.544], [6.318, 7.554, 17.436], [4.64, 7.12, 24.114], [0.006, 1.977, 19.687], [6.388, 3.021, 24.554], [9.962, 2.787, 13.599], [1.136, 3.331, 22.729], [9.887, 5.826, 24.493], [8.146, 8.58, 22.732], [9.493, 2.55, 17.961], [9.885, 4.45, 23.022], [9.886, 3.019, 24.55], [7.26, 6.929, 19.013], [10.36, 7.168, 18.014], [8.222, 0.085, 16.223], [2.886, 4.452, 23.022], [10.044, 4.515, 20.974], [2.893, 8.27, 24.544], [0.706, 8.684, 17.016], [9.893, 0.578, 24.502], [3.062, 7.032, 15.422], [9.511, 5.105, 15.545], [2.887, 3.02, 24.55], [2.893, 9.703, 23.019], [8.145, 0.605, 22.544], [4.641, 5.855, 22.537], [9.951, 9.814, 20.835], [1.138, 1.867, 24.122], [2.894, 0.579, 24.486], [2.411, 1.869, 20.304], [3.329, 7.58, 13.308], [0.811, 3.183, 16.986], [1.104, 3.676, 20.15], [6.39, 4.452, 23.024], [8.136, 3.327, 22.73], [1.137, 7.117, 24.121], [4.194, 6.831, 19.965], [9.034, 0.462, 18.058], [8.137, 5.855, 22.541], [3.866, 5.101, 19.135], [5.331, 1.181, 19.576], [9.972, 9.583, 15.785], [1.135, 0.608, 22.541], [2.917, 9.665, 20.838], [6.396, 9.703, 23.019], [0.483, 5.398, 17.001], [3.356, 4.853, 11.865], [4.007, 9.823, 16.754], [1.348, 10.079, 18.347], [1.831, 5.03, 18.793], [8.323, 3.537, 14.589], [2.579, 9.392, 14.893], [5.167, 8.956, 18.409], [9.139, 6.43, 19.96], [7.913, 0.437, 20.066], [2.67, 3.062, 16.067], [3.835, 3.154, 17.814], [0.958, 7.088, 15.633], [2.393, 5.139, 16.093], [8.743, 7.213, 14.804], [7.852, 0.43, 14.258], [4.869, 8.153, 15.816], [5.649, 6.705, 12.725], [2.094, 6.664, 11.107], [4.633, 5.576, 14.76], [7.657, 2.627, 18.829]]}, "structure_after_r2SCAN": {"cell_angstrom": [10.5, 10.5, 30.0], "elements": "O O Si O O O O Si O O O Si O O O Si O Si Si O O O O O O O Si O Si Si O O O Si O O Si O Si O Si O O O O Si O O Si O Si O O O O Si O O Si O O Si Si O O Si Si O Si Si O O O O Hf O O O O O O O O O Hf Hf O Hf Hf O O Hf O Hf O O O Hf O Hf Hf O O O O O O Hf Hf O O O Hf Hf O O Hf O Hf O O Hf O O O Hf O O O O Hf Hf O Hf O O O Hf O O O O Hf Hf O Bi O O Bi O O La La Bi O O O Bi O O La La O O", "tags": "10001001100001100100101100100110101011111001100111110011100001001111001122121112221222121112211211212121222122111212121122221221111222112111212111111111111111111111", "positions_angstrom": [[6.261, 8.436, 10.126], [10.329, 9.98, 5.668], [3.38, 1.358, 6.371], [6.757, 5.049, 8.565], [0.609, 9.463, 10.265], [6.169, 8.656, 5.868], [4.841, 9.188, 8.05], [2.823, 9.281, 13.314], [5.905, 5.378, 10.986], [3.032, 5.545, 5.443], [8.821, 7.913, 5.744], [7.364, 7.682, 6.411], [7.902, 3.769, 6.596], [8.532, 7.278, 10.422], [2.802, 2.575, 10.448], [0.332, 0.782, 6.486], [10.494, 8.426, 7.776], [3.986, 2.178, 9.407], [10.331, 9.633, 8.865], [9.469, 2.91, 8.592], [8.924, 4.706, 10.582], [4.723, 3.605, 9.192], [4.686, 6.482, 8.913], [4.805, 0.999, 10.197], [10.488, 4.592, 6.888], [1.016, 7.548, 5.477], [10.017, 3.769, 9.878], [3.54, 8.05, 6.105], [9.413, 3.357, 7.031], [5.867, 5.34, 15.763], [7.814, 8.803, 16.27], [0.295, 0.471, 8.09], [0.119, 2.764, 10.941], [10.304, 8.426, 6.146], [1.386, 8.914, 12.552], [1.853, 0.997, 6.051], [0.28, 9.896, 11.823], [7.325, 8.64, 13.345], [3.275, 3.276, 11.87], [6.45, 0.285, 12.048], [0.605, 2.379, 12.432], [9.912, 2.078, 6.164], [6.963, 6.157, 6.108], [8.083, 6.062, 12.782], [0.788, 4.754, 9.374], [3.625, 4.202, 6.209], [1.872, 6.428, 7.608], [3.864, 10.292, 12.545], [7.776, 8.333, 9.491], [3.688, 8.274, 10.432], [5.445, 5.085, 9.501], [0.855, 0.797, 12.307], [3.558, 1.579, 7.978], [3.666, 2.724, 5.519], [4.564, 2.349, 12.385], [4.82, 8.112, 9.326], [6.293, 3.835, 16.066], [4.324, 0.111, 5.904], [2.386, 6.914, 6.125], [5.187, 4.408, 6.576], [7.48, 7.823, 8.011], [7.727, 10.146, 12.876], [4.714, 9.126, 6.449], [2.556, 3.998, 7.432], [9.18, 9.851, 12.08], [9.012, 6.101, 11.448], [4.931, 0.828, 11.821], [2.042, 2.986, 12.893], [6.7, 4.818, 6.954], [1.29, 4.928, 7.844], [0.028, 6.4, 11.859], [8.73, 9.644, 9.279], [6.666, 6.056, 24.206], [1.416, 8.81, 22.445], [4.54, 2.463, 20.53], [1.407, 6.083, 22.254], [2.99, 8.198, 17.017], [5.064, 6.013, 17.063], [9.879, 4.734, 18.098], [4.919, 8.812, 22.434], [4.918, 0.837, 22.248], [6.666, 0.806, 24.201], [6.537, 0.913, 16.75], [3.163, 6.058, 24.2], [10.168, 9.93, 22.743], [8.414, 2.093, 23.838], [3.263, 4.372, 20.64], [8.414, 7.342, 23.836], [1.434, 0.369, 19.844], [8.868, 2.389, 15.948], [6.616, 9.611, 20.679], [4.916, 2.095, 23.832], [4.914, 3.561, 22.443], [4.87, 8.831, 20.099], [5.541, 3.974, 19.562], [10.165, 8.495, 24.27], [7.164, 6.332, 15.667], [6.154, 2.576, 17.763], [6.663, 8.498, 24.257], [6.476, 7.726, 17.218], [4.915, 7.347, 23.827], [0.276, 2.131, 19.437], [6.663, 3.247, 24.267], [10.082, 2.818, 13.531], [1.411, 3.558, 22.442], [10.162, 6.053, 24.206], [8.421, 8.807, 22.445], [9.736, 2.721, 17.716], [10.161, 4.677, 22.736], [10.162, 3.245, 24.263], [7.441, 7.111, 18.774], [10.608, 7.36, 17.661], [8.402, 0.277, 16.006], [3.162, 4.678, 22.736], [10.303, 4.69, 20.683], [3.169, 8.497, 24.257], [0.997, 8.859, 16.637], [10.169, 0.805, 24.214], [3.372, 7.041, 15.354], [9.779, 5.244, 15.303], [3.163, 3.246, 24.262], [3.168, 9.93, 22.732], [8.421, 0.831, 22.258], [4.916, 6.082, 22.25], [10.259, 9.991, 20.542], [1.414, 2.094, 23.834], [3.17, 0.806, 24.199], [2.694, 2.025, 20.044], [3.435, 7.728, 13.322], [1.039, 3.274, 16.771], [1.379, 3.808, 19.942], [6.665, 4.679, 22.737], [8.412, 3.554, 22.443], [1.412, 7.344, 23.834], [4.462, 6.981, 19.665], [9.342, 0.606, 17.766], [8.413, 6.082, 22.254], [4.083, 5.246, 18.875], [5.589, 1.35, 19.355], [10.078, 9.6, 15.445], [1.411, 0.835, 22.254], [3.182, 9.829, 20.547], [6.672, 9.93, 22.732], [0.709, 5.531, 16.716], [3.38, 4.869, 11.748], [4.181, 9.983, 16.584], [1.647, 10.272, 17.987], [2.037, 5.155, 18.554], [8.502, 3.777, 14.406], [2.547, 9.686, 14.847], [5.398, 9.158, 18.198], [9.394, 6.578, 19.616], [8.211, 0.589, 19.804], [2.898, 3.082, 15.886], [4.077, 3.277, 17.623], [1.316, 7.192, 15.39], [2.638, 5.15, 15.839], [8.881, 7.512, 14.662], [7.998, 0.663, 14.062], [5.073, 8.352, 15.568], [5.774, 6.938, 12.547], [2.122, 6.71, 11.18], [4.923, 5.677, 14.493], [7.921, 2.745, 18.662]]}, "run_times": ["melt and quench of 2 cells with the learned potential PET-MAD, 64 runs (164 atoms): 2,328 to 7,603 s each on 4 vCPUs (AMD EPYC, Intel Xeon).", "r²SCAN relaxation, 128 runs (164 atoms): 131 to 1,027 s each on 16 vCPUs (AMD EPYC, Intel Xeon).", "HSE06 single point, 4 runs (164 atoms): 417 to 1,067 s each on 16 vCPUs (AMD EPYC, Intel Xeon)."]}